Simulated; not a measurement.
{"film": "amorphous Ga–Zn oxide (Ga:Zn = 1:1)", "defect": "one added H", "method": "Plane-wave PAW DFT in VASP 6.6.1, with the potentials In_d, Ga_d_GW, Zn, O and H, at 450 eV, in a periodic amorphous cell of about 72 metal atoms, made self-consistent at the one k-point (¼, ¼, ¼). Each run begins with a rough one in PBEsol, which in a charged cell gives a BRMIX warning, as it starts from neutral atoms. Every run is a single point at a structure that r²SCAN relaxed in our DFT code, in a cell that a learned potential had quenched. A defect's structure is a minimum from a search about one site. It needn't be the lowest there, nor its charge the stable one. The cell has one defect for about 100 O, and a uniform background cancels any charge. Its O are matched to the perfect film's by the least movement, which also names any vacant site, and a distance from the defect is from the nearest of that site and its H. r²SCAN and LAK are meta-GGAs, and HSE06 is a screened hybrid. A shift is a core electron's binding energy, as XPS sees it, less its element's mean in the perfect cell. An initial-state shift has no hole, and is that of the depth of r²SCAN's 1s level, for the metals too. A shift with the hole comes from the cost in total energy of taking an electron from one atom's O 1s, In 3d, Ga 2p or Zn 2p shell and out of the cell, while the valence electrons relax, without spin, and the atoms and the other core electrons are held. That cost less the 1s level's depth is set against its mean over eight O, or two atoms of that metal, drawn at random from the perfect cell, and the difference is added to the initial-state shift. A defect's cell is aligned with the perfect one on the levels of the half of the atoms that lie furthest from the defect. The atoms described are any hydroxyl's O, the nearest metal to any H on metal and, where electrons are trapped, the nearby metal or pair of metals whose spheres gain most s electrons in r²SCAN. Beside an H, those must also match the metals that hold the electrons in our DFT code. If that leaves no O or no metal, the most changed one is added, which is that within 4 Å whose 1s level the defect moves most, up or down. In, Ga and Zn count as bonded to O within 2.65, 2.35 and 2.5 Å, and to H within 2.45, 2.2 and 2.25, and H to O within 1.3.", "film's_making": "The film is modelled by 8 cubic, periodic and stoichiometric cells of 162 atoms, with no surface and no hydrogen of their own. A learned potential cooled each from a melt, at 10 K/ps from 1,900 to 700 K, at no pressure. r²SCAN relaxed the cells to zero pressure, though a cube keeps a shear stress of about 1 GPa, and aged them: it put a vacancy (neutral, and +2) or a proton at each O, or a hydride beside each metal atom, relaxed, undid that and relaxed again, and kept any form that was over 0.04 eV lower with no O–O or metal–metal bond. A wider search can still find lower ones. A sputtered or ALD film isn't made so, and its structure may differ.", "known_errors": "An initial-state shift can have the wrong sign beside a defect: in our first 450 or so defects, r²SCAN's hole added 0.4 to 1.0 eV at a hydroxyl, and took 0.3 to 1.0 eV from a metal with trapped electrons, 0.2 ± 0.1 from a hydride's metal and 0.1 ± 0.2 from an O beside a vacancy. Beside a charged defect that was alone, with no free carriers, the shifts would be roughly 0.2 eV higher for each positive charge and lower for each negative one, which can be 100% of them, and that isn't added. The few drawn atoms leave the zero of the shifts with a hole unsure by about 0.04 eV, or 8% of a shift of 0.5 eV. In five defects' cells, a cutoff of 600 eV or four k-points moved r²SCAN's shifts by at most 0.01 eV, or 2% of their mean size. Between gases, such shifts were within about 5% of those of PySCF with all electrons, though each metal had only two or three gases. No larger cell was tried, and no second code has repeated a film.", "lab_check": "Against hydroxyls' measured O 1s shifts in eight crystalline hydroxides and oxyhydroxides, r²SCAN's were 14% (0.16 eV) off on average, mostly too small, which passes our bar of 25%. LAK's and HSE06's were 12% off. In amorphous InGaZnO₄, ZnGa₂O₄ and ZnAl₂O₄, seven separations of O 1s from a metal's line, less the same in that metal's own oxide, were 92% (0.23 eV) off in r²SCAN, which misses that bar, though the sources themselves scatter by 0.1 to 0.3 eV. The shifts of metal–metal bonds in GaSe and InSe had the right sign and were 33% too small, but are too few for a test. No shift at a vacancy or a hydride was checked.", "series": "XPS shifts: added H atoms in amorphous Ga–Zn oxide (Ga:Zn = 1:1)", "cell": {"name": "cell 1, site 118", "atoms_with_no_defect": "Ga36 Zn36 O90", "side_Å": 12.61, "film's_density_g/cm³": 5.17}, "charge": "−1", "hydrogen_is": "H on metal", "atoms_within_4_Å_of_the_defect_or_described_below,_by_their_numbers_in_this_cell,_xyz_in_Å": "H 162: 0.00 0.00 0.00; Zn 54: -1.48 0.52 -0.69; Zn 47: -0.19 -1.32 1.15; Ga 19: 2.46 -0.06 0.06; O 122: -2.08 -1.39 0.25; O 85: 1.84 -1.23 1.35; O 147: 1.91 1.63 0.66; O 118: 2.09 -0.51 -1.68; O 103: -1.90 1.76 0.89; O 153: -0.82 0.61 -2.56; O 86: 0.49 -2.83 -0.90; O 149: -1.03 -0.69 2.81; Zn 49: 1.13 0.83 -2.77; Ga 20: -1.67 1.04 2.59; Zn 68: -1.57 -2.71 -1.04; Ga 35: 1.39 3.06 -0.39; Ga 33: 1.66 -2.24 -2.25; O 113: -0.02 1.93 3.08; Ga 18: 1.68 2.10 2.46; O 142: 1.38 2.65 -2.18; O 140: -3.50 0.68 -1.11; O 88: 0.02 3.73 0.57; Zn 48: -1.29 -1.05 -3.39; O 101: -0.35 -3.45 1.71", "about_this_form": ["This form came from a search for H on metal, which usually isn't the lowest at this charge: in r²SCAN a hydroxyl beside a metal–metal bond is often lower."], "atoms": [{"line": "O 1s of atom 122", "is": "the most changed O within 4 Å", "neighbours_(and_how_many_O_each_metal_has)": "Ga at 1.84 Å (4 O), Zn at 1.92 Å (4 O), Zn at 2.10 Å (4 O), Zn at 2.21 Å (4 O)", "from_the_defect_Å": 2.52, "in_the_perfect_film": "Ga at 1.90 Å (4 O), Zn at 1.97 Å (4 O), Zn at 2.01 Å (4 O), Zn at 2.22 Å (5 O)", "moved_from_there_Å": 0.32, "initial-state_shift_in_r²SCAN_eV": -0.41, "of_which_the_change_from_the_perfect_film_eV": -0.69, "shift_with_the_hole_eV": {"r²SCAN": -0.52, "LAK": -0.55, "HSE06": -0.56}}, {"line": "Zn 2p of atom 54", "is": "the nearest metal to an H on metal", "neighbours": "O at 1.99, 2.05, 2.06 and 2.21 Å; H at 1.72 Å; nearest metal Zn at 2.91 Å", "from_the_defect_Å": 1.72, "in_the_perfect_film": "O at 1.90, 1.96, 1.98, 2.22 and 2.37 Å; nearest metal Zn at 2.95 Å", "moved_from_there_Å": 0.32, "initial-state_shift_in_r²SCAN_eV": -0.27, "of_which_the_change_from_the_perfect_film_eV": -0.08, "shift_with_the_hole_eV": {"r²SCAN": -0.52, "LAK": -0.51, "HSE06": -0.58}}], "other_atoms_within_4_Å": {"columns": "the atom (and its neighbours), its distance from the defect in Å, its initial-state shift in r²SCAN, and the change in that from the perfect film, in eV", "rows": ["Zn 47 (4 O and 1 H, was 4 O) 1.76 -0.23 -0.30", "Ga 19 (4 O) 2.46 0.09 -0.10", "O 85 (Ga2Zn) 2.59 -0.17 -0.39", "O 147 (Ga3) 2.60 0.07 -0.18", "O 118 (Ga2Zn) 2.73 -0.02 -0.11", "O 103 (Ga2Zn2) 2.74 -0.43 -0.16", "O 153 (Zn4) 2.76 -0.42 -0.23", "O 86 (Ga2Zn) 3.01 0.08 -0.07", "O 149 (Ga2Zn) 3.07 -0.30 -0.13", "Zn 49 (4 O) 3.11 -0.24 -0.06", "Ga 20 (5 O) 3.25 -0.27 -0.03", "Zn 68 (4 O) 3.31 0.05 -0.14", "Ga 35 (4 O) 3.38 -0.43 -0.04", "Ga 33 (4 O) 3.58 0.30 -0.02", "O 113 (Ga3) 3.63 -0.43 0.01", "Ga 18 (4 O) 3.64 -0.35 -0.03", "O 142 (GaZn2) 3.70 -0.36 -0.05", "O 140 (GaZn3) 3.73 -0.19 -0.17", "O 88 (Ga2Zn) 3.77 -0.61 0.04", "Zn 48 (4 O) 3.78 0.16 -0.01", "O 101 (GaZn3) 3.87 -0.04 -0.18"]}, "initial-state_shifts_in_r²SCAN_of_the_cell's_90_O": {"mean_change_from_the_perfect_film_of_the_13_within_4_Å_eV": -0.18, "greatest_eV": {"here": 0.81, "at_the_same_sites_in_the_perfect_film": 0.8}, "number_over_+0.8_eV": {"here": 1, "at_the_same_sites_in_the_perfect_film": 1}}, "rough_addition_to_the_shifts_beside_the_defect_if_it_were_alone,_with_no_background_or_free_carriers,_as_a_point_charge_in_the_film's_calculated_static_permittivity_eV": -0.25, "mean_seconds_for_one_hole_on_16_vCPUs,_with_the_last_two_starting_from_r²SCAN's_orbitals": {"the start in PBEsol": 208, "r²SCAN": 234, "LAK": 262, "HSE06": 2372}, "run_times": ["r²SCAN ground state, with core levels and field gradients, in VASP, 2 runs (162 to 163 atoms): 651 to 800 s each on 16 vCPUs (AMD EPYC).", "single points with a core hole in r²SCAN, then LAK, then HSE06, in VASP, 2 runs (163 atoms): 2,561 to 3,593 s each on 16 vCPUs (AMD EPYC, Intel Xeon).", "LAK ground state, with core levels and field gradients, in VASP (163 atoms): 606 s on 16 vCPUs (Intel Xeon).", "HSE06 ground state, with core levels and field gradients, in VASP (163 atoms): 3,084 s on 16 vCPUs (AMD EPYC)."]}